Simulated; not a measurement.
{"formula": "CaRhZn4", "space_group": "Pmma", "property": "orbital make-up of the electronic states", "method": {"name": "r²SCAN, with Löwdin's projections of the states", "program": "our DFT code", "known_error": "In our tests on 61 crystals, our DFT code and VASP agreed within 0.05 eV on a centre and 1 point on a share nine times in ten, but another choice of orbitals often changes a share by 10 to 60% of itself, and typically moves a centre by 0.1 eV, or by 0.3 for an early metal's d and 0.7 for a metal's p."}, "notes": ["Our DFT code projects the states on free atoms' orbitals, made orthogonal by Löwdin's method, and our own script averages over energy, so counts and shares are approximate.", "A shell's centre is the mean energy of the middle 80% of its filled states, over all its element's atoms, and its marks are the means around their 10% and 90% points. Its count includes its share of the bonds, so a formally empty shell has one too.", "In our tests against measurement (in arXiv:1505.05245 and arXiv:2007.11150), r²SCAN put the d states of Zn and Cd 1.6 to 3.2 eV too high.", "Energies are from the Fermi level, and states are counted down to −12 eV, or −17 for Zn 3d. A shell may have gaps between its marks, so its centre is a mean and needn't be a level. Weight in a distant band can pull a mark far out, and the centre too.", "Densities of states are of both spins, and are converged to about 5%, except beside narrow peaks and in dips. Those at the Fermi level are averaged over about 0.1 eV, so beside a steep edge they take in its tail.", "The empty d shell of Ca is projected on for the shares, and not for the counts.", "The d shell of Ca is wide enough to take in part of the neighbours' states, so its weight at the Fermi level can be too high."], "caution": "Some of these results are doubtful; see the notes after them.", "structure": {"cell": {"a": 7.782, "b": 3.993, "c": 6.848}, "sites": [["Ca", "2e", 0.25, 0, 0.383], ["Rh", "2e", 0.25, 0, 0.7887], ["Zn", "2a", 0, 0, 0], ["Zn", "2f", 0.25, 0.5, 0.0345], ["Zn", "4j", 0.0578, 0.5, 0.6953]], "relaxed_in": "r²SCAN", "starting_structure": "a calculated one from the Alexandria database"}, "values": {"filled_shells": {"Rh 4d": {"electrons_per_atom": 9.0, "centre_eV": -2.48, "lower_mark_eV": -4.7, "upper_mark_eV": -1.3}, "Zn 3d": {"electrons_per_atom": 10.0, "centre_eV": -7.31, "lower_mark_eV": -7.8, "upper_mark_eV": -6.9}}, "states_at_the_fermi_level_per_eV_per_atom": 0.35, "mean_states_per_eV_per_atom_in_ranges_from_the_fermi_level": {"−1.5 to 0 eV": 0.41, "−0.3 to 0 eV": 0.36, "0 to 0.3 eV": 0.38, "0 to 1.5 eV": 0.42}, "shares_at_the_fermi_level_percent": {"Ca 3d": 18, "Rh 4d": 18, "Zn 3d": 1, "the rest": 63}, "states_at_the_fermi_level_per_eV_per_atom_of_its_element": {"Ca 3d": 0.38, "Rh 4d": 0.37, "Zn 3d": 0.007}}, "ground_state": {"method": "r²SCAN", "program": "our DFT code", "energy_above_hull_meV_per_atom": 72, "magnetic_order": "none"}, "notes_on_the_results": {"notes": ["Within 1.5 eV of the Fermi level the density of states, per eV and atom and averaged over about 0.1 eV, is highest (0.79) at the lower end of that range. Within 1.5 eV of the Fermi level it is lowest (0.32) at the upper end of that range.", "The rest of the states lies in shells that aren't named, such as most elements' outer s, or in no orbital, as between the atoms. At the Fermi level it is so large that the named shells are a poor description. Most metals' empty p shells aren't projected on, so their neighbours' counts and shares take in part of that weight."]}, "run_times": {"this_property": ["Our DFT code, r²SCAN single point with density of states, 2 runs (12 atoms, 225 k-points, 1,530-point k-mesh for the density of states): 25 to 28 s each on 16 vCPUs (AMD EPYC).", "Of these, the runs added for the analysis of the shells (methods run: r²SCAN) used 6.7 vCPU-minutes.", "Of these, the runs added for the analysis of the Fermi level (methods run: r²SCAN) used 7.5 vCPU-minutes.", "A calculation may also rest on runs that weren't added for it."]}}